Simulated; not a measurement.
{"formula": "LaAgOTe", "space_group": "P4/nmm", "property": "infrared spectrum", "method": {"name": "r²SCAN, from the harmonic vibrations at Γ and the Born charges", "program": "dft", "known_error": "In our tests of r²SCAN on 200 measured infrared and Raman lines of 41 crystals, half of the frequencies were within 1.6% and nine in ten within 7%, soft ones worst, but no intensity was compared with a measurement."}, "notes": ["By symmetry, the optical modes are 2A1g + 2B1g + 4Eg, seen in Raman spectra alone; and 3A2u + 3Eu, seen in infrared spectra alone.", "Only a few kinds of bond are examined in naming a mode's motion, so it may also stretch others.", "The lines are at their harmonic, transverse frequencies. Stability away from Γ wasn't calculated. Intensities are areas, averaged over directions and for a mole of the formula as it's written. A relative one has the largest as 100, and is null where symmetry forbids the line. Brackets give the direction of the field that is absorbed. Only the main shares of the kinetic energy are given.", "The values leave out spin–orbit coupling.", "The remaining notes are on the crystal's structure and ground state.", "r²SCAN puts Cu's and Ag's filled d levels too high, so such a compound's gap is typically 0.6 to 1.1 eV too narrow, and can close.", "With spin–orbit coupling a gap in r²SCAN is usually too narrow, so it needn't be nearer the real one than the gap without."], "values": {"infrared_active_lines": 6, "strongest_line_cm-1": 267, "its_intensity_km_per_mol": 1555, "total_intensity_km_per_mol": 2895, "highest_polar_longitudinal_frequency_cm-1": 498, "lines": [{"frequency_cm-1": 47, "symmetry": "Eu (⊥ c)", "relative_intensity": 0, "raman_active": false, "kinetic_energy": "Ag 61%, La 36%"}, {"frequency_cm-1": 66, "symmetry": "Eg", "relative_intensity": null, "raman_active": true, "kinetic_energy": "Te 58%, Ag 39%"}, {"frequency_cm-1": 72, "symmetry": "B1g", "relative_intensity": null, "raman_active": true, "kinetic_energy": "Ag 100%"}, {"frequency_cm-1": 76, "symmetry": "A2u (∥ c)", "relative_intensity": 1, "raman_active": false, "kinetic_energy": "La 56%, Ag 28%"}, {"frequency_cm-1": 86, "symmetry": "Eu (⊥ c)", "relative_intensity": 12, "raman_active": false, "kinetic_energy": "Te 67%, La 20%"}, {"frequency_cm-1": 109, "symmetry": "Eg", "relative_intensity": null, "raman_active": true, "kinetic_energy": "Ag 58%, Te 28%"}, {"frequency_cm-1": 123, "symmetry": "Eg", "relative_intensity": null, "raman_active": true, "kinetic_energy": "La 82%"}, {"frequency_cm-1": 125, "symmetry": "A2u (∥ c)", "relative_intensity": 7, "raman_active": false, "kinetic_energy": "Te 53%, Ag 44%"}, {"frequency_cm-1": 127, "symmetry": "A1g", "relative_intensity": null, "raman_active": true, "kinetic_energy": "Te 94%"}, {"frequency_cm-1": 175, "symmetry": "A1g", "relative_intensity": null, "raman_active": true, "kinetic_energy": "La 94%"}, {"frequency_cm-1": 267, "symmetry": "Eu (⊥ c)", "relative_intensity": 100, "raman_active": false, "kinetic_energy": "O 91%", "motion": "stretches La–O"}, {"frequency_cm-1": 294, "symmetry": "B1g", "relative_intensity": null, "raman_active": true, "kinetic_energy": "O 100%", "motion": "stretches La–O"}, {"frequency_cm-1": 383, "symmetry": "Eg", "relative_intensity": null, "raman_active": true, "kinetic_energy": "O 100%", "motion": "stretches La–O"}, {"frequency_cm-1": 406, "symmetry": "A2u (∥ c)", "relative_intensity": 66, "raman_active": false, "kinetic_energy": "O 92%", "motion": "stretches La–O"}]}, "structure": {"origin_choice": 2, "cell": {"a": 4.236, "c": 9.983}, "sites": [["Ag", "2a", 0.75, 0.25, 0], ["La", "2c", 0.25, 0.25, 0.3838], ["O", "2b", 0.75, 0.25, 0.5], ["Te", "2c", 0.25, 0.25, 0.802]], "relaxed_in": "r²SCAN", "starting_structure": "a calculated one, made by putting other elements into a structure from the Materials Project or the Crystallography Open Database and relaxing it with the learned potential PET-OMat"}, "ground_state": {"method": "r²SCAN", "program": "dft", "energy_above_hull_meV_per_atom": 0, "magnetic_order": "none"}, "notes_on_the_results": {"notes": ["The Born charges, as means over directions and each element's atoms, are 1.01 for Ag, 4.81 for La, −3.50 for O and −2.32 for Te."]}, "run_times": {"this_property": ["r²SCAN DFPT Γ-point phonons, permittivity and Born charges with their ground state (8 atoms, 100 k-points, further k-points of its own for the field's response): 32 s on 16 vCPUs (AMD EPYC)."]}}